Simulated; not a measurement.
{"material": "amorphous SrO on GaP", "family": "amorphous insulators on silicon, germanium and other cubic channels", "design": {"channel": "GaP", "host": "Sr", "guest": null, "share": 0.1, "nitrogen": 0}, "what": "one periodic stack of amorphous SrO and GaP(001), with two interfaces", "formula": "Ga48Sr58O70P40", "method": "A stack is periodic, with two abrupt interfaces on GaP(001), and has no native oxide, interlayer, hydrogen or fixed charge. Both of the channel's faces end in Ga. The insulator has just enough extra anions to take the electrons of the faces' cut bonds. The insulator was melted and quenched between the faces by the learned potential PET-MAD, with every mass set to 25 u, under restraints that keep the channel whole, its back bonds free of anions, the anions apart and the film unpolarised. Then r²SCAN relaxed it for up to about eight steps at one k-point, with the channel's inner planes held, and lined up the two sides by the potentials at their atoms. The insulator's edges are medians over 6 cells of the glass alone, which PET-MAD quenched and r²SCAN relaxed. They are from PBE0 with 1/ε∞ of exact exchange, in one snapshot of PET-MAD's zero-point and 300 K vibrations. The channel's edges are HSE06's at r²SCAN's lattice, with the valence edge raised as spin–orbit coupling raises r²SCAN's. The code is our DFT code, but for the channel's lattice and spin–orbit shift and the glass's ε∞, which are VASP's.", "check_against_measurements": {"summary": "This method failed its check, against internal photoemission from one group on 12 channels and photoemission from seven groups on silicon. Between channels, a change in the insulator's conduction edge over the channel's valence edge was 0.68 eV off (root mean square), where 0.5 was allowed and predicting no change gives 0.70. A change of insulator was 0.69 eV off for electrons, against 0.64, and 0.87 for holes, against 0.92. Without silica, both were about twice as far off as predicting no change. Against internal photoemission, the conduction edges of insulators other than silica lay 0.5 eV too low on silicon, on average, and 0.5 eV too high on germanium. Barriers for holes were 0.7 eV too high on average, and Al₂O₃'s and HfO₂'s on silicon 0.9 to 2.3 eV too high. Nine of the alloy channels weren't compared, SiGe among them. The channel's gap, which the barrier for electrons subtracts, is unchecked, as are the density, the permittivity and the bonds.", "properties": {}}, "caveats": ["The potential feels no long-range field, and it sets where the ions near the interface end up, and so the interface's dipole. Melting eight pairs again in r²SCAN moved their mean barriers by up to 0.7 eV, and the standard errors leave that out.", "A stack has a gap if r²SCAN gives it over 0.3 eV at its one k-point. The others are averaged in, and the mean is unsound if they are the majority.", "By our own rule, a cell is partly crystallised if its cations' strongest Bragg peak is over half a perfect crystal's. Glassy ones have 0.15 to 0.4 of it, and some lie between.", "The hybrid's gaps of these glasses can miss those of real films by about 2 eV either way. Silica's is 9.9 eV against a measured 8.9 (Afanas'ev and Stesmans, 2000)."], "this_stack": {"electron_barrier_ev": 0.121, "hole_barrier_ev": 1.767, "r2scan_gap_at_one_k_point_ev": 1.829}, "mean_of_all_stacks": {"electron_barrier_ev": 0.47, "hole_barrier_ev": 1.418, "percent_with_a_gap": 100.0}, "partly_crystallised": false, "strongest_bragg_peak_of_the_cations": 0.236, "mean_atom_of_the_channel_faces": {"bonds_to_insulator_anions": 2.125, "bonds_to_insulator_cations": 0.0, "bonds_along_the_face": 0.0, "share_with_under_four_bonds": 0.0}, "largest_force_left_ev_angstrom": 0.074, "quench_ps": 14.4, "structure_from_learned_potential": {"lattice_angstrom": [[10.9, 0.0, 0.0], [0.0, 10.9, 0.0], [0.0, 0.0, 36.678]], "sites_fractional": [["Ga", 0.9628, 0.9428, 0.3723], ["Ga", 0.2852, 0.2859, 0.3742], ["Ga", 0.0213, 0.5474, 0.3793], ["Ga", 0.2824, 0.7291, 0.3761], ["Ga", 0.49, 0.9897, 0.3632], ["Ga", 0.7122, 0.2104, 0.3729], ["Ga", 0.4916, 0.5431, 0.3813], ["Ga", 0.7368, 0.7421, 0.3654], ["P", 0.1244, 0.3848, 0.3407], ["P", 0.3675, 0.1334, 0.3342], ["P", 0.1284, 0.8631, 0.338], ["P", 0.3825, 0.621, 0.3311], ["P", 0.6191, 0.3759, 0.3402], ["P", 0.8697, 0.1122, 0.338], ["P", 0.6212, 0.8709, 0.3294], ["P", 0.878, 0.6193, 0.3352], ["Ga", 0.9991, 0.249, 0.3002], ["Ga", 0.24, 0.9973, 0.2989], ["Ga", 0.002, 0.7493, 0.298], ["Ga", 0.2474, 0.4975, 0.2976], ["Ga", 0.5034, 0.2564, 0.2984], ["Ga", 0.7504, 0.0008, 0.2958], ["Ga", 0.4974, 0.7471, 0.2943], ["Ga", 0.7477, 0.4896, 0.2997], ["P", 0.125, 0.125, 0.26], ["P", 0.375, 0.375, 0.26], ["P", 0.125, 0.625, 0.26], ["P", 0.375, 0.875, 0.26], ["P", 0.625, 0.125, 0.26], ["P", 0.875, 0.375, 0.26], ["P", 0.625, 0.625, 0.26], ["P", 0.875, 0.875, 0.26], ["Ga", 0.0, 0.0, 0.2229], ["Ga", 0.25, 0.25, 0.2229], ["Ga", 0.0, 0.5, 0.2229], ["Ga", 0.25, 0.75, 0.2229], ["Ga", 0.5, 0.0, 0.2229], ["Ga", 0.75, 0.25, 0.2229], ["Ga", 0.5, 0.5, 0.2229], ["Ga", 0.75, 0.75, 0.2229], ["P", 0.125, 0.375, 0.1857], ["P", 0.375, 0.125, 0.1857], ["P", 0.125, 0.875, 0.1857], ["P", 0.375, 0.625, 0.1857], ["P", 0.625, 0.375, 0.1857], ["P", 0.875, 0.125, 0.1857], ["P", 0.625, 0.875, 0.1857], ["P", 0.875, 0.625, 0.1857], ["Ga", 0.0, 0.25, 0.1486], ["Ga", 0.25, 0.0, 0.1486], ["Ga", 0.0, 0.75, 0.1486], ["Ga", 0.25, 0.5, 0.1486], ["Ga", 0.5, 0.25, 0.1486], ["Ga", 0.75, 0.0, 0.1486], ["Ga", 0.5, 0.75, 0.1486], ["Ga", 0.75, 0.5, 0.1486], ["P", 0.125, 0.125, 0.1114], ["P", 0.375, 0.375, 0.1114], ["P", 0.125, 0.625, 0.1114], ["P", 0.375, 0.875, 0.1114], ["P", 0.625, 0.125, 0.1114], ["P", 0.875, 0.375, 0.1114], ["P", 0.625, 0.625, 0.1114], ["P", 0.875, 0.875, 0.1114], ["Ga", 0.9977, 0.9958, 0.0723], ["Ga", 0.2495, 0.2495, 0.0763], ["Ga", 0.0022, 0.5002, 0.0762], ["Ga", 0.2541, 0.7533, 0.0723], ["Ga", 0.4978, 0.9963, 0.0722], ["Ga", 0.7486, 0.25, 0.0756], ["Ga", 0.5018, 0.5007, 0.0758], ["Ga", 0.7501, 0.7575, 0.0723], ["P", 0.1257, 0.3746, 0.0401], ["P", 0.3632, 0.1271, 0.0374], ["P", 0.1241, 0.8721, 0.0321], ["P", 0.3902, 0.6244, 0.0362], ["P", 0.6263, 0.3769, 0.0395], ["P", 0.866, 0.1285, 0.0363], ["P", 0.6251, 0.8773, 0.0305], ["P", 0.8906, 0.6293, 0.0381], ["Ga", 0.9876, 0.2667, 0.0041], ["Ga", 0.2092, 0.0406, 0.9982], ["Ga", 0.0397, 0.7012, 0.9959], ["Ga", 0.2668, 0.4832, 0.0059], ["Ga", 0.4848, 0.2644, 0.0049], ["Ga", 0.7168, 0.051, 0.9957], ["Ga", 0.5412, 0.703, 0.9939], ["Ga", 0.7699, 0.4939, 0.007], ["O", 0.4744, 0.7991, 0.5557], ["O", 0.4786, 0.8475, 0.8179], ["O", 0.9231, 0.1016, 0.637], ["Sr", 0.3875, 0.5219, 0.9248], ["O", 0.2153, 0.647, 0.5486], ["O", 0.7094, 0.0133, 0.5578], ["O", 0.8353, 0.7402, 0.7125], ["O", 0.0077, 0.0234, 0.4139], ["O", 0.4437, 0.0969, 0.8863], ["Sr", 0.5315, 0.6993, 0.8643], ["O", 0.9559, 0.285, 0.8042], ["O", 0.6797, 0.8667, 0.4731], ["Sr", 0.0855, 0.3418, 0.7537], ["Sr", 0.5026, 0.8082, 0.4374], ["Sr", 0.2345, 0.7866, 0.9407], ["Sr", 0.0359, 0.0138, 0.7815], ["Sr", 0.8689, 0.2658, 0.6836], ["O", 0.8773, 0.3832, 0.9808], ["Sr", 0.2247, 0.0066, 0.4193], ["Sr", 0.8929, 0.7608, 0.8383], ["O", 0.7984, 0.9643, 0.7943], ["Sr", 0.2606, 0.1788, 0.5069], ["O", 0.3516, 0.976, 0.4738], ["O", 0.1235, 0.9018, 0.7269], ["O", 0.9717, 0.4597, 0.7086], ["O", 0.3121, 0.3137, 0.7208], ["Sr", 0.4566, 0.3127, 0.8515], ["Sr", 0.9096, 0.6184, 0.6589], ["Sr", 0.2343, 0.7857, 0.6772], ["Sr", 0.1283, 0.0248, 0.6134], ["O", 0.1344, 0.248, 0.5578], ["O", 0.5103, 0.4363, 0.5731], ["O", 0.2296, 0.3894, 0.8969], ["O", 0.7035, 0.558, 0.4983], ["Sr", 0.2368, 0.4855, 0.4354], ["Sr", 0.1959, 0.4622, 0.6716], ["O", 0.3142, 0.704, 0.8861], ["Sr", 0.515, 0.2386, 0.4321], ["O", 0.038, 0.8234, 0.6437], ["O", 0.6725, 0.249, 0.7131], ["Sr", 0.1403, 0.2594, 0.8418], ["O", 0.2214, 0.6323, 0.7305], ["Sr", 0.3395, 0.2655, 0.5967], ["Sr", 0.5444, 0.0246, 0.5102], ["O", 0.5975, 0.0786, 0.3938], ["Sr", 0.764, 0.5373, 0.7381], ["Sr", 0.9362, 0.9392, 0.6927], ["Sr", 0.6416, 0.8245, 0.763], ["Sr", 0.3906, 0.6188, 0.5878], ["O", 0.9862, 0.5722, 0.8682], ["Sr", 0.6964, 0.3491, 0.933], ["O", 0.1281, 0.0886, 0.885], ["O", 0.762, 0.9949, 0.9509], ["Sr", 0.1885, 0.5964, 0.8429], ["Sr", 0.0268, 0.6979, 0.7522], ["O", 0.2279, 0.2304, 0.4193], ["Sr", 0.2702, 0.1908, 0.926], ["O", 0.9959, 0.7492, 0.9507], ["Sr", 0.9476, 0.109, 0.9203], ["Sr", 0.7816, 0.3364, 0.4889], ["O", 0.3125, 0.9739, 0.6497], ["Sr", 0.9389, 0.1047, 0.5384], ["Sr", 0.552, 0.0628, 0.6834], ["O", 0.7076, 0.8211, 0.8793], ["O", 0.1434, 0.6519, 0.3966], ["Sr", 0.6854, 0.7697, 0.5327], ["O", 0.112, 0.8005, 0.8108], ["O", 0.6364, 0.6451, 0.3974], ["Sr", 0.7994, 0.6437, 0.4443], ["Sr", 0.9891, 0.2507, 0.4195], ["O", 0.593, 0.1666, 0.9764], ["Sr", 0.7336, 0.5077, 0.5839], ["O", 0.7139, 0.5061, 0.6527], ["O", 0.4044, 0.3935, 0.3969], ["O", 0.4786, 0.7517, 0.9502], ["O", 0.8403, 0.839, 0.3951], ["Sr", 0.1234, 0.4579, 0.534], ["Sr", 0.379, 0.5084, 0.752], ["O", 0.8287, 0.3205, 0.5581], ["O", 0.3856, 0.5892, 0.6534], ["Sr", 0.4768, 0.9624, 0.6032], ["Sr", 0.2145, 0.1246, 0.6946], ["Sr", 0.3109, 0.8587, 0.7677], ["O", 0.3786, 0.883, 0.3882], ["O", 0.3873, 0.6373, 0.415], ["O", 0.5921, 0.2103, 0.8105], ["O", 0.9889, 0.1528, 0.7272], ["O", 0.6322, 0.8961, 0.6497], ["Sr", 0.7994, 0.0177, 0.44], ["Sr", 0.5877, 0.6915, 0.6728], ["Sr", 0.6307, 0.2212, 0.5719], ["O", 0.8778, 0.3091, 0.9011], ["O", 0.9718, 0.4843, 0.4243], ["O", 0.5748, 0.2497, 0.4953], ["O", 0.0835, 0.9328, 0.5559], ["Sr", 0.5143, 0.9813, 0.938], ["O", 0.4705, 0.9806, 0.739], ["Sr", 0.5431, 0.3761, 0.669], ["O", 0.2407, 0.0855, 0.7999], ["Sr", 0.7726, 0.1792, 0.7727], ["Sr", 0.2756, 0.9543, 0.853], ["O", 0.3975, 0.1019, 0.5555], ["Sr", 0.7791, 0.7755, 0.939], ["Sr", 0.0016, 0.306, 0.6059], ["O", 0.2963, 0.9915, 0.9582], ["O", 0.292, 0.4101, 0.8091], ["O", 0.1704, 0.5896, 0.9766], ["Sr", 0.6204, 0.0048, 0.8413], ["O", 0.0917, 0.159, 0.976], ["O", 0.6709, 0.5945, 0.9769], ["Sr", 0.8041, 0.9228, 0.6109], ["O", 0.525, 0.2004, 0.6305], ["O", 0.0536, 0.5162, 0.6164], ["Sr", 0.0391, 0.723, 0.5834], ["O", 0.8288, 0.6094, 0.7959], ["Sr", 0.8449, 0.4321, 0.8409], ["Sr", 0.0299, 0.4704, 0.9231], ["Sr", 0.493, 0.4546, 0.5093], ["O", 0.562, 0.4597, 0.8896], ["O", 0.3762, 0.3734, 0.9793], ["O", 0.931, 0.1769, 0.4792], ["O", 0.2823, 0.3993, 0.4947], ["O", 0.8156, 0.7107, 0.5844], ["O", 0.7495, 0.2502, 0.4207], ["Sr", 0.2714, 0.8516, 0.5272], ["O", 0.1816, 0.2557, 0.6436], ["Sr", 0.4189, 0.1759, 0.7685], ["O", 0.562, 0.6294, 0.736]]}, "structure_after_r2scan": {"lattice_angstrom": [[10.9, 0.0, 0.0], [0.0, 10.9, 0.0], [0.0, 0.0, 36.678]], "sites_fractional": [["Ga", 0.9618, 0.9453, 0.3723], ["Ga", 0.2842, 0.2839, 0.3729], ["Ga", 0.0219, 0.5471, 0.3789], ["Ga", 0.2824, 0.7303, 0.3759], ["Ga", 0.4878, 0.9896, 0.3636], ["Ga", 0.7118, 0.2082, 0.3729], ["Ga", 0.4913, 0.5422, 0.3801], ["Ga", 0.7361, 0.7435, 0.3651], ["P", 0.1244, 0.3855, 0.3397], ["P", 0.3679, 0.1327, 0.3332], ["P", 0.1277, 0.8647, 0.3378], ["P", 0.3818, 0.6227, 0.3303], ["P", 0.6209, 0.3755, 0.3399], ["P", 0.8691, 0.1127, 0.3373], ["P", 0.6198, 0.872, 0.3292], ["P", 0.8776, 0.6202, 0.3348], ["Ga", 0.9992, 0.2492, 0.3004], ["Ga", 0.2402, 0.9972, 0.2987], ["Ga", 0.0021, 0.7497, 0.2982], ["Ga", 0.2474, 0.4978, 0.2975], ["Ga", 0.5041, 0.2565, 0.2984], ["Ga", 0.7502, 0.0009, 0.2959], ["Ga", 0.4977, 0.7475, 0.2941], ["Ga", 0.7483, 0.4899, 0.2996], ["P", 0.125, 0.125, 0.26], ["P", 0.375, 0.375, 0.26], ["P", 0.125, 0.625, 0.26], ["P", 0.375, 0.875, 0.26], ["P", 0.625, 0.125, 0.26], ["P", 0.875, 0.375, 0.26], ["P", 0.625, 0.625, 0.26], ["P", 0.875, 0.875, 0.26], ["Ga", 0.0, 0.0, 0.2229], ["Ga", 0.25, 0.25, 0.2229], ["Ga", 0.0, 0.5, 0.2229], ["Ga", 0.25, 0.75, 0.2229], ["Ga", 0.5, 0.0, 0.2229], ["Ga", 0.75, 0.25, 0.2229], ["Ga", 0.5, 0.5, 0.2229], ["Ga", 0.75, 0.75, 0.2229], ["P", 0.125, 0.375, 0.1857], ["P", 0.375, 0.125, 0.1857], ["P", 0.125, 0.875, 0.1857], ["P", 0.375, 0.625, 0.1857], ["P", 0.625, 0.375, 0.1857], ["P", 0.875, 0.125, 0.1857], ["P", 0.625, 0.875, 0.1857], ["P", 0.875, 0.625, 0.1857], ["Ga", 0.0, 0.25, 0.1486], ["Ga", 0.25, 0.0, 0.1486], ["Ga", 0.0, 0.75, 0.1486], ["Ga", 0.25, 0.5, 0.1486], ["Ga", 0.5, 0.25, 0.1486], ["Ga", 0.75, 0.0, 0.1486], ["Ga", 0.5, 0.75, 0.1486], ["Ga", 0.75, 0.5, 0.1486], ["P", 0.125, 0.125, 0.1114], ["P", 0.375, 0.375, 0.1114], ["P", 0.125, 0.625, 0.1114], ["P", 0.375, 0.875, 0.1114], ["P", 0.625, 0.125, 0.1114], ["P", 0.875, 0.375, 0.1114], ["P", 0.625, 0.625, 0.1114], ["P", 0.875, 0.875, 0.1114], ["Ga", 0.9975, 0.9954, 0.072], ["Ga", 0.2496, 0.2491, 0.0761], ["Ga", 0.0024, 0.5002, 0.0762], ["Ga", 0.2537, 0.7534, 0.072], ["Ga", 0.4975, 0.9962, 0.072], ["Ga", 0.7484, 0.2499, 0.0755], ["Ga", 0.5018, 0.5005, 0.0758], ["Ga", 0.7504, 0.7579, 0.0723], ["P", 0.1259, 0.3747, 0.0399], ["P", 0.3627, 0.1266, 0.0369], ["P", 0.1236, 0.8719, 0.0313], ["P", 0.3897, 0.6239, 0.0363], ["P", 0.6258, 0.3769, 0.0393], ["P", 0.866, 0.1287, 0.036], ["P", 0.6259, 0.8781, 0.0305], ["P", 0.891, 0.6299, 0.0381], ["Ga", 0.9867, 0.268, 0.0036], ["Ga", 0.2083, 0.0418, 0.9972], ["Ga", 0.0394, 0.6993, 0.995], ["Ga", 0.2675, 0.4824, 0.0051], ["Ga", 0.4841, 0.2647, 0.0042], ["Ga", 0.7164, 0.0523, 0.995], ["Ga", 0.5407, 0.7045, 0.9945], ["Ga", 0.7693, 0.4952, 0.0068], ["O", 0.4717, 0.7949, 0.5557], ["O", 0.492, 0.8437, 0.8132], ["O", 0.9094, 0.1013, 0.6366], ["Sr", 0.392, 0.5273, 0.9249], ["O", 0.2089, 0.6419, 0.548], ["O", 0.7143, 0.0095, 0.5576], ["O", 0.8427, 0.7364, 0.7187], ["O", 0.0066, 0.0251, 0.4138], ["O", 0.4383, 0.0997, 0.8856], ["Sr", 0.5385, 0.6959, 0.8611], ["O", 0.9542, 0.3053, 0.8035], ["O", 0.6802, 0.859, 0.4723], ["Sr", 0.0878, 0.3322, 0.7526], ["Sr", 0.4973, 0.8041, 0.439], ["Sr", 0.2409, 0.7869, 0.9417], ["Sr", 0.0405, 0.0039, 0.7825], ["Sr", 0.8749, 0.2611, 0.6844], ["O", 0.8767, 0.385, 0.9805], ["Sr", 0.2225, 0.0069, 0.4213], ["Sr", 0.8941, 0.7639, 0.841], ["O", 0.8082, 0.9583, 0.7969], ["Sr", 0.2738, 0.1766, 0.5099], ["O", 0.3499, 0.9723, 0.4757], ["O", 0.1259, 0.8944, 0.7278], ["O", 0.9681, 0.4516, 0.7106], ["O", 0.331, 0.3263, 0.7186], ["Sr", 0.4603, 0.309, 0.8526], ["Sr", 0.9071, 0.6137, 0.6638], ["Sr", 0.2274, 0.7762, 0.676], ["Sr", 0.1141, 0.0207, 0.6153], ["O", 0.1412, 0.2513, 0.5582], ["O", 0.5087, 0.4285, 0.5747], ["O", 0.2284, 0.399, 0.8962], ["O", 0.6949, 0.5531, 0.4956], ["Sr", 0.2374, 0.4817, 0.4338], ["Sr", 0.1976, 0.4596, 0.6731], ["O", 0.3207, 0.7098, 0.8855], ["Sr", 0.513, 0.2405, 0.4318], ["O", 0.0224, 0.8207, 0.6444], ["O", 0.683, 0.2547, 0.7169], ["Sr", 0.137, 0.2688, 0.8422], ["O", 0.2117, 0.6162, 0.7265], ["Sr", 0.3409, 0.2598, 0.6002], ["Sr", 0.5477, 0.02, 0.5119], ["O", 0.5962, 0.0807, 0.3929], ["Sr", 0.7652, 0.5136, 0.7401], ["Sr", 0.9373, 0.9363, 0.6955], ["Sr", 0.6815, 0.7832, 0.7681], ["Sr", 0.3856, 0.6136, 0.5875], ["O", 0.9861, 0.575, 0.867], ["Sr", 0.6959, 0.3503, 0.9338], ["O", 0.1261, 0.0966, 0.8846], ["O", 0.7619, 0.9977, 0.9502], ["Sr", 0.1917, 0.5977, 0.8444], ["Sr", 0.0362, 0.6963, 0.7539], ["O", 0.2275, 0.2293, 0.4177], ["Sr", 0.2675, 0.1983, 0.9263], ["O", 0.9929, 0.7386, 0.9492], ["Sr", 0.9455, 0.1133, 0.9202], ["Sr", 0.7766, 0.3324, 0.4919], ["O", 0.2973, 0.9585, 0.6451], ["Sr", 0.9329, 0.0992, 0.5398], ["Sr", 0.5827, 0.0644, 0.6876], ["O", 0.7068, 0.822, 0.8795], ["O", 0.1438, 0.6521, 0.3954], ["Sr", 0.6827, 0.7605, 0.5324], ["O", 0.1143, 0.7981, 0.8116], ["O", 0.6345, 0.6455, 0.396], ["Sr", 0.7948, 0.6419, 0.4436], ["Sr", 0.9863, 0.2513, 0.4214], ["O", 0.5925, 0.1673, 0.9757], ["Sr", 0.7293, 0.5007, 0.5892], ["O", 0.7104, 0.5039, 0.6562], ["O", 0.4034, 0.3926, 0.3945], ["O", 0.4755, 0.7538, 0.9514], ["O", 0.8396, 0.8415, 0.394], ["Sr", 0.125, 0.4522, 0.5309], ["Sr", 0.3759, 0.5145, 0.7534], ["O", 0.8246, 0.3171, 0.5598], ["O", 0.3762, 0.6006, 0.6524], ["Sr", 0.4725, 0.9543, 0.6062], ["Sr", 0.2515, 0.1103, 0.6936], ["Sr", 0.3217, 0.8808, 0.768], ["O", 0.3764, 0.8842, 0.3888], ["O", 0.3865, 0.6355, 0.4138], ["O", 0.596, 0.2079, 0.8112], ["O", 0.9767, 0.1449, 0.7308], ["O", 0.6322, 0.8893, 0.6513], ["Sr", 0.7987, 0.0169, 0.4411], ["Sr", 0.579, 0.6845, 0.6733], ["Sr", 0.6312, 0.2115, 0.5773], ["O", 0.8766, 0.314, 0.9009], ["O", 0.9756, 0.4851, 0.424], ["O", 0.5713, 0.243, 0.4946], ["O", 0.0785, 0.9289, 0.557], ["Sr", 0.5134, 0.9837, 0.9372], ["O", 0.4242, 0.0232, 0.7299], ["Sr", 0.5391, 0.371, 0.677], ["O", 0.2418, 0.0863, 0.8006], ["Sr", 0.7838, 0.1789, 0.775], ["Sr", 0.2726, 0.9608, 0.8549], ["O", 0.4113, 0.1046, 0.5581], ["Sr", 0.7756, 0.7765, 0.9398], ["Sr", 0.0046, 0.3057, 0.6063], ["O", 0.2942, 0.9953, 0.9567], ["O", 0.2968, 0.4028, 0.8086], ["O", 0.1718, 0.5897, 0.9761], ["Sr", 0.6242, 0.0009, 0.8395], ["O", 0.0907, 0.1607, 0.9754], ["O", 0.6692, 0.5954, 0.9767], ["Sr", 0.8028, 0.9129, 0.6117], ["O", 0.5224, 0.1925, 0.6368], ["O", 0.0467, 0.5148, 0.6202], ["Sr", 0.0335, 0.7141, 0.5851], ["O", 0.7921, 0.6199, 0.8001], ["Sr", 0.8359, 0.4375, 0.8428], ["Sr", 0.0281, 0.4798, 0.9235], ["Sr", 0.4941, 0.4476, 0.5106], ["O", 0.5652, 0.4608, 0.8894], ["O", 0.3755, 0.3727, 0.9781], ["O", 0.9237, 0.1725, 0.4802], ["O", 0.2865, 0.3953, 0.4927], ["O", 0.8109, 0.7022, 0.5835], ["O", 0.7505, 0.2485, 0.4203], ["Sr", 0.2665, 0.8487, 0.5291], ["O", 0.1785, 0.247, 0.6452], ["Sr", 0.4145, 0.1969, 0.77], ["O", 0.5673, 0.6103, 0.7346]]}, "definitions": "The barrier for holes is the channel's valence edge less the insulator's, and that for electrons is the insulator's conduction edge less the channel's. By our own rule, the glass's valence edge passes over one filled level for every 20 anions, which in oxides usually puts it 0.2 to 0.7 eV under the highest, and with nitrogen can put it further. Its conduction edge passes over up to as many empty levels that are spread over fewer than ten atoms.", "run_times": ["r²SCAN and HSE06 on the channel's crystal in our DFT code (8 atoms): 15 s on 16 vCPUs (AMD EPYC).", "melt, quench and vibrations of the glass with PET-MAD, 6 runs (100 atoms): 852 to 1,405 s each on 4 vCPUs (AMD EPYC, Intel Xeon).", "r²SCAN relaxation of the glass in our DFT code, 6 runs (100 atoms): 129 to 1,080 s each on 16 vCPUs (AMD EPYC, Intel Xeon).", "levels of the glass in our DFT code, once with HSE06 and twice with dielectric-dependent PBE0, 6 runs (100 atoms): 289 to 394 s each on 16 vCPUs (AMD EPYC, Intel Xeon).", "melt and quench of the insulator on the channel with PET-MAD, 10 runs (216 atoms): 408 to 1,104 s each on 16 vCPUs (AMD EPYC, Intel Xeon).", "r²SCAN relaxation of the stack in our DFT code, 10 runs (216 atoms): 193 to 566 s each on 16 vCPUs (AMD EPYC, Intel Xeon)."]}